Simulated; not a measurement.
{"property": "capture of carriers at a defect's level", "host": "4H-SiC", "formula": "SiC", "space_group": "P6_3mc", "defect": "F on a site of C next to Si on a site of C", "symbol": "F_C–Si_C", "level": "(0/-1)", "lies_on": "the quasi-cubic site of C and the quasi-cubic site of C", "series": ["Capture at the levels of F_C–Si_C in 4H-SiC", "Capture at the (0/-1) level of F_C in 4H-SiC, alone and with a neighbouring defect", "Capture at the (0/-1) level of Si_C in 4H-SiC, alone and with a neighbouring defect"], "method": "Every value is calculated by DFT, and not measured, in our plane-wave PAW DFT code. Each is under its method's name: the screened hybrid HSE06; DD-r²SCAN, which is r²SCAN with a share of 1/ε∞ = 0.151 of unscreened exact exchange; the middle-range hybrid HISS; or plain r²SCAN, whose gap is too narrow. The cell has 160 sites, on r²SCAN's lattice, with a shifted 2×2×2 k-mesh and smooth cutoffs centred on 510 eV (HSE06 and HISS) and 570 eV (DD-r²SCAN and r²SCAN). Each charge's start came from a search of many sites, shapes and spins in r²SCAN and HSE06, on an earlier build. HSE06 relaxed those starts. To find two states that a downhill path joins, one charge's structure is then given the other charge and relaxed. Each method relaxed both states at those spins, and followed each along the line through the minima, with closed shells kept unpolarised. Lower electronic states were searched for at both minima's structures, and not at the other points. The points take a looser SCF tolerance than the default, which moved a test's energy by under 0.2 meV. Where the carrier leaves its orbital on the defect, the difference of the two curves is extended as a straight line. Levels have Kumagai and Oba's correction (Phys. Rev. B 89, 195205), and count from that method's own band edges. The ions beyond the cell are added, as a second vibration that a point charge displaces, to the relaxation energies, Huang–Rhys factors, light, barriers and cross-sections. Cross-sections follow Alkauskas, Yan and Van de Walle (Phys. Rev. B 90, 075202), on each method's anharmonic curves. All take HSE06's electron–phonon coupling with the bands within 26 meV of the edge, uncorrected for the cell's charge, and a point charge's Sommerfeld factor at HSE06's harmonic mean mass. That analysis is by our own code. There is no spin–orbit coupling, dispersion term, vibrational entropy or narrowing of the gap by vibrations.", "lab_check": {"result": "This kind missed most of the marks that were set before it was compared with measurements. Only its levels passed. The figures are HSE06's, mostly for Si, Ge and GaN, and no gate oxide or silicon nitride was checked.", "levels": "Passed in HSE06 and DD-r²SCAN, and missed in the other two. 55 of 57 were found, and missed by 0.13 eV on average (10% of the gap), and by up to 0.67. DD-r²SCAN's missed by 0.13, HISS's by 0.18 and r²SCAN's by 0.28. Differences within a host missed by 0.14 eV, which is 90% of their mean size, though those over 0.2 eV had the right sign in 93% of pairs. The only three in oxides (Ga₂O₃ and ZnO) were all about 0.4 eV too shallow (34 to 71% of their depth). HSE06's gaps of GaN and AlN are 8% too narrow, and the other hybrids' 5 to 16% too wide. Oxides' gaps may be further off.", "relaxation_energies": "Missed. 20 were too large by 0.17 eV on average (53% of the measured mean), as an offset and not a factor, and the other hybrids' were larger still. In GaN about 0.07 eV of that comes from how the measured ones are defined. Changes within a host were good to 28%, and those over 0.1 eV had the right sign in 96% of pairs. Ten phonon energies were 37% too low, largely as they leave out the ions beyond the cell.", "light": "Missed. All 16 energies were too low, by 0.45 eV on average (17%; DD-r²SCAN's missed by 12% and HISS's by 11%) and by up to 1.3 in ZnO, though changes over 0.2 eV within a host all had the right sign. Ten widths in GaN were within 11% on average, but their order was unreliable.", "cross_sections": "Missed badly. 30 of 44 got a value. The 16 that release under three times their relaxation energy were off by a median factor of 10, and by up to 10⁵. The other 14 were off by a median factor of about 6,000, and by up to 10¹⁰ or more, nearly all too low, as were all 7 at attractive centres.", "barriers": "Missed. The cross-sections' own had a value for only 11, which missed by 0.02 eV on average, or as much as their size. Of the 16 classical barriers on the curves, 8 were under 0.1 eV, and the rest were 0.12 to 2.3 eV. So a high barrier or a small cross-section here doesn't show that the real capture is slow."}, "known_error": "A random sample, of 69 levels of 25 defects, was repeated in HSE06 in a cell about twice as large, at one k-point. In gaps over 2 eV the levels moved by 0.3% of the gap on average, the relaxation energies by 1.5% of their mean and the barriers by 5% of theirs. In narrower gaps those were 1.3%, 7% and 27%, the last mostly in a few cases. Cross-sections typically moved under twofold, but at worst by over 10⁵ (in Ge). By the later, fuller set of those repeats, about one in nine distances between the minima, and one in seven Huang–Rhys factors, moved by 10% or more. Searching 26 crossings in all coordinates changed their barriers by about 20% of their mean, and lowered 5 by over 0.1 eV. In a small cell, VASP's HSE06 repeated 172 sums of the two relaxation energies to 0.3% of their mean in the wider gaps, and to 0.5% in the narrower. In one more it ended in another electronic state, and was 55% higher. A barrier that rests on an extended curve is rough. Searching 61 defects again, with three times the random moves, found a lower state at 7 of their 183 stable charges (4%).", "definitions": "Q is the mass-weighted distance along the straight line from the higher charge's minimum (x = 0) to the lower's (x = 1). A charge's relaxation energy is its energy at the other's structure above its own minimum. Its phonon energy is from the cell's curvature along Q about that minimum, and its Huang–Rhys factor counts the phonons in its relaxation. A barrier on the curves is the least classical energy at which the two states meet, with the carrier at its band's edge. Tunnelling or a crossing off the line can make a real activation energy far lower, and a repulsive centre's field adds to it. Marcus's is (released − λ)²/4λ, for the mean relaxation energy λ, where the two are within twofold. A capture is inverted if it releases more than the final charge's relaxation energy. Light's energies are vertical ones, between the level and that band's edge. They're given where they lie in the gap and both charges keep the carrier on the defect, and don't show that it glows. A width is at half height, for a Gaussian. It takes one vibration along the line for all those in the cell, and so is narrower than they would give wherever soft and stiff ones both take part. A cross-section is for direct capture by many phonons alone, into one final structure, and is the coefficient over √(3kT/m), with the density-of-states mass. It leaves out capture through excited or hydrogen-like states, other vibrations, Auger capture and light, so a real one can be far larger. The carrier is taken to be in its band, though many oxides trap holes by themselves. A host's atom between the sites, with an empty site beside it, has sometimes just swung aside by about 1 Å, with its bonds whole. A small v is a vacancy.", "notes_with_values_in_HSE06_unless_they_name_another_method": ["Some of these results are doubtful; see the notes after them."], "band_gap_eV": {"HSE06": 3.14, "DD-r²SCAN": 3.5, "HISS": 3.68, "r²SCAN": 2.61}, "level_above_valence_band_eV": {"HSE06": 3.03, "DD-r²SCAN": 3.25, "HISS": 3.48, "r²SCAN": 2.65}, "distance_between_the_minima_u½Å": {"HSE06": 1.93, "DD-r²SCAN": 2.06, "HISS": 2.12, "r²SCAN": 1.84}, "longest_move_of_an_atom_Å": {"HSE06": 0.22, "DD-r²SCAN": 0.23, "HISS": 0.26, "r²SCAN": 0.21}, "part_of_each_relaxation_energy_from_ions_beyond_the_cell_eV": 0.09, "states": [{"charge": 0, "net_spin_μB": 1, "structure_in_HSE06": "One F lies 0.86 Å from a 4-fold site of C, with 1 Si at 1.62 Å. One Si lies on a 4-fold site of C, with 4 Si at 2.17 to 2.22 Å. Those two atoms are 3.00 Å apart. Of the host's other atoms, these have drawn together: Si–Si from 3.08 to 2.45 Å.", "relaxation_energy_eV": {"HSE06": 0.53, "DD-r²SCAN": 0.59, "HISS": 0.64, "r²SCAN": 0.48}, "phonon_energy_meV": {"HSE06": 30, "DD-r²SCAN": 31, "HISS": 32, "r²SCAN": 30}, "Huang_Rhys_factor": {"HSE06": 15.0, "DD-r²SCAN": 17.0, "HISS": 18.0, "r²SCAN": 14.0}}, {"charge": -1, "net_spin_μB": 0, "structure_in_HSE06": "One F lies 0.86 Å from a 4-fold site of C, with 1 Si at 1.59 Å. One Si lies on a 4-fold site of C, with 4 Si at 2.17 to 2.22 Å. Those two atoms are 2.99 Å apart. Of the host's other atoms, these have drawn together: Si–Si from 3.08 to 2.36 Å.", "relaxation_energy_eV": {"HSE06": 0.38, "DD-r²SCAN": 0.41, "HISS": 0.45, "r²SCAN": 0.32}, "phonon_energy_meV": {"HSE06": 30, "DD-r²SCAN": 29, "HISS": 30, "r²SCAN": 28}, "Huang_Rhys_factor": {"HSE06": 10.0, "DD-r²SCAN": 12.0, "HISS": 13.0, "r²SCAN": 8.8}}], "electron_capture": {"reaction": "F_C–Si_C(0) + e⁻ → F_C–Si_C(-1)", "centre": "neutral", "energy_released_eV": {"HSE06": 0.11, "DD-r²SCAN": 0.25, "HISS": 0.2, "r²SCAN": -0.05}, "barrier_on_the_curves_eV": {"HSE06": 0.06, "DD-r²SCAN": 0.02, "HISS": 0.05}, "Marcus's_barrier_eV": {"HSE06": 0.06, "DD-r²SCAN": 0.03, "HISS": 0.05, "r²SCAN": 0.12}, "absorbed_light_that_frees_the_carrier_eV": {"HSE06": 0.64, "DD-r²SCAN": 0.85, "HISS": 0.85, "r²SCAN": 0.43}, "direct_multiphonon_cross_section_at_300_K_cm²": {"HSE06": 5.1e-15, "DD-r²SCAN": 4.1e-14, "HISS": 1.2e-14, "r²SCAN": 1.9e-16}, "its_range_among_the_hybrids_in_decades": 0.9, "in_HSE06": {"coupling_eV_per_u½Å": 0.095, "coupling_taken_at": "F_C–Si_C(-1)", "Sommerfeld_factor_at_300_K": 1.0, "coefficient_at_300_K_cm³_per_s": 1e-07, "cross_section_cm²": {"150 K": 3.3e-15, "450 K": 5.9e-15}, "its_activation_energy_near_300_K_eV": 0.01}}, "hole_capture": {"reaction": "F_C–Si_C(-1) + h⁺ → F_C–Si_C(0)", "centre": "attractive", "energy_released_eV": {"HSE06": 3.03, "DD-r²SCAN": 3.25, "HISS": 3.48, "r²SCAN": 2.65}, "barrier_rests_on_an_extended_curve_in": "HSE06, DD-r²SCAN, HISS and r²SCAN", "barrier_on_the_curves_eV": {"HSE06": "over 2.5", "DD-r²SCAN": "over 2.5", "HISS": "over 2.5", "r²SCAN": "over 2.5"}, "Marcus's_barrier_eV": {"HSE06": "over 2.5", "DD-r²SCAN": "over 2.5", "HISS": "over 2.5", "r²SCAN": "over 2.5"}, "emitted_light_eV": {"HSE06": 2.5, "DD-r²SCAN": 2.65, "HISS": 2.83, "r²SCAN": 2.17}, "its_width_at_0_K_eV": {"HSE06": 0.38, "DD-r²SCAN": 0.39, "HISS": 0.4, "r²SCAN": 0.37}, "doubts_on_the_cross_section": "In HSE06 the capture releases over three times its relaxation energy, where one vibration gives far too little, and other routes usually take over. An attractive centre often captures much faster through its hydrogen-like states.", "direct_multiphonon_cross_section_at_300_K_cm²": {"HSE06": "under 1e-24", "DD-r²SCAN": "under 1e-24", "HISS": "under 1e-24", "r²SCAN": "under 1e-24"}, "in_HSE06": {"coupling_eV_per_u½Å": 0.042, "coupling_taken_at": "F_C–Si_C(-1)", "Sommerfeld_factor_at_300_K": 13.0}}, "agreement_between_methods": {"the_level_lies": {"in the gap's upper half": "HSE06, DD-r²SCAN and HISS", "outside the gap": "r²SCAN"}, "the_lower_barrier_on_the_curves_is": {"the electron's": "HSE06, DD-r²SCAN, HISS and r²SCAN"}, "the_electron's_capture_is": {"not inverted": "HSE06, DD-r²SCAN, HISS and r²SCAN"}, "the_hole's_capture_is": {"inverted": "HSE06, DD-r²SCAN, HISS and r²SCAN"}, "range_of_λ_among_the_hybrids_as_percent_of_its_mean": 19}, "atoms_in_HSE06": {"orbital_that_takes_the_carrier": "By Löwdin's projections at x = 0.5 and one k-point, which can make like atoms differ, it has 41% on Si5 (mostly p), 6% on Si6 (mostly p), 5% on C4 (mostly p) and 5% on Si8 (mostly p), and 11% on the half of the atoms that is furthest from the defect.", "bonds_and_near_distances_that_change_most_Å_from_0_to_-1": ["Si8–Si6 2.455 → 2.362", "Si5–C2 1.875 → 1.968", "C5–Si8 1.891 → 1.962", "C1–Si5 1.875 → 1.922", "Si8–C3 1.969 → 2.012", "Si9–C6 1.865 → 1.831"], "columns": "atom | place at x = 0, in Å from the defect's middle | move to x = 1, in Å | moments at x = 0 and 1, in μB", "nearest_atoms": ["F1 | 0.53 1.35 -0.39 | 0.18 -0.10 -0.08 | 0.05 0.00", "Si1 | -0.53 -1.35 0.39 | 0.02 0.01 0.01 | 0.02 0.00", "Si2 | 0.79 1.14 -1.97 | 0.03 -0.02 -0.08 | 0.01 0.00", "Si3 | -2.42 -0.55 1.09 | 0.02 0.01 0.00 | 0.01 0.00", "Si4 | -0.69 -1.54 -1.78 | 0.00 0.00 0.01 | 0.00 0.00", "Si5 | -0.85 2.07 1.15 | 0.19 -0.03 0.06 | 0.34 0.00", "Si6 | 1.27 -0.35 1.21 | 0.02 0.00 0.02 | 0.07 0.00", "Si7 | -0.66 -3.45 1.07 | 0.00 0.01 0.00 | 0.00 0.00", "Si8 | 2.41 1.82 1.14 | -0.14 -0.03 0.01 | 0.05 0.00", "C1 | -0.72 3.77 0.37 | 0.01 0.00 0.00 | 0.02 0.00", "C2 | -2.30 1.18 0.37 | 0.07 0.01 0.02 | 0.02 0.00", "C3 | 2.33 3.63 0.38 | 0.00 0.01 0.00 | 0.01 0.00", "C4 | 2.49 -1.56 0.38 | 0.00 -0.03 -0.01 | 0.03 0.00", "C5 | 3.98 1.08 0.38 | -0.05 0.02 -0.01 | 0.02 0.00", "C6 | -0.74 2.02 3.01 | -0.04 0.02 0.07 | 0.06 0.00", "Si9 | -2.28 1.12 3.59 | -0.01 0.01 0.01 | 0.02 0.00"]}, "curves_in_HSE06": {"columns": "x | Q in u½Å | the cell's energy in eV above its own minimum, of F_C–Si_C(0) | of F_C–Si_C(-1). Brackets mark a point that the curve leaves out, as one charge's electrons are changing their state there or before it, and a dash one that wasn't obtained.", "points": ["-2.62 | -5.05 | 2.634 | –", "-2.09 | -4.02 | 1.524 | (2.057)", "-1.33 | -2.57 | 0.571 | (1.100)", "-0.58 | -1.11 | 0.119 | (0.589)", "0.00 | 0.00 | 0.000 | 0.293", "0.25 | 0.48 | 0.026 | 0.181", "0.50 | 0.96 | 0.106 | 0.088", "0.75 | 1.45 | 0.244 | 0.024", "1.00 | 1.93 | 0.438 | 0.000", "1.62 | 3.12 | 1.164 | 0.180", "2.10 | 4.05 | 1.991 | 0.632", "2.59 | 4.99 | 3.095 | 1.431", "3.06 | 5.91 | (4.534) | 2.643"]}, "host_crystal": {"primitive_cell_Å": ["3.0779 0.0000 0.0000", "-1.5390 2.6655 0.0000", "0.0000 0.0000 10.0772"], "supercell_matrix": [[0, 4, 0], [2, -1, -1], [-5, -2, 0]], "nearest_image_Å": 12.3, "means_over_directions_in_r²SCAN": {"optical_permittivity": 6.64, "static_permittivity": 10.0, "mean_longitudinal_optical_phonon_meV": 121}, "masses_of_one_band_and_valley_in_HSE06": {"electron": {"density_of_states": 0.35, "harmonic_mean": 0.34}, "hole": {"density_of_states": 1.6, "harmonic_mean": 0.68}}}, "notes_on_the_results": {"notes_with_values_in_HSE06_unless_they_name_another_method": ["In r²SCAN the level lies outside the gap, so one of the two charges would give up its carrier to a band."]}, "run_times": ["HSE06 relaxation and search for lower electronic states in our DFT code, 3 runs (160 atoms): 28 to 33 s each on one H100.", "HSE06 in our DFT code: both charges' relaxations, the points of both curves, and the searches for lower electronic states (160 atoms): 200 s on one H100.", "HSE06 relaxation of the perfect supercell, and band edges in the primitive cell, in our DFT code (160 atoms): 17 s on one H200.", "HSE06 electron–phonon couplings with the band edges in our DFT code (160 atoms): 153 s on one H100.", "DD-r²SCAN in our DFT code: both charges' relaxations, the points of both curves, and the searches for lower electronic states (160 atoms): 326 s on one H100.", "DD-r²SCAN relaxation of the perfect supercell, and band edges in the primitive cell, in our DFT code (160 atoms): 17 s on one H200.", "HISS in our DFT code: both charges' relaxations, the points of both curves, and the searches for lower electronic states (160 atoms): 258 s on one H100.", "HISS relaxation of the perfect supercell, and band edges in the primitive cell, in our DFT code (160 atoms): 24 s on one H200.", "r²SCAN in our DFT code: both charges' relaxations, the points of both curves, and the searches for lower electronic states (160 atoms): 1,628 s on 32 vCPUs (AMD EPYC 9755).", "r²SCAN relaxation of the perfect supercell, and band edges in the primitive cell, in our DFT code (160 atoms): 28 s on 32 vCPUs (AMD EPYC)."]}